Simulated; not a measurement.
{"formula": "VAuGa", "space_group": "P2_1/m", "property": "band gap", "method": {"name": "HSE06, without phonons or spin–orbit coupling", "program": "dft", "known_error": "In our tests HSE06 closed several narrow gaps, of up to 0.3 eV, and an optical one of 0.75 eV. A zero can also be false where the real crystal has a lower symmetry."}, "notes": ["The remaining notes are on the crystal's structure and ground state.", "r²SCAN's large moments on V made several metals' volumes over 5% too large in our tests."], "caution": "The crystal's structure or ground state is in some doubt; see the notes after the results.", "structure": {"cell": {"a": 4.055, "b": 3.621, "c": 6.55, "beta": 101.96}, "sites": [["V", "2e", 0.2458, 0.25, 0.498], ["Au", "2e", 0.8379, 0.25, 0.8292], ["Ga", "2e", 0.6566, 0.25, 0.1917]], "relaxed_in": "r²SCAN", "starting_structure": "a calculated one from the Alexandria database"}, "values": {"band_gap_eV": 0.0}, "ground_state": {"method": "r²SCAN", "program": "dft", "energy_above_hull_meV_per_atom": 0, "band_gap_eV": 0.0, "band_gap_with_spin_orbit_eV": 0.0, "magnetic_order": "antiferromagnetic"}, "notes_on_the_results": {"notes": ["The remaining notes are on the crystal's structure and ground state.", "Only some starts reach its moments, and DFT often gives such a metal moments that the real one lacks, so this one's may not be real."]}, "run_times": {"this_property": ["HSE06 single point with band energies (6 atoms, 168 k-points, bands at 10 k-points, spin-polarised): 76 s on 16 vCPUs (Intel Xeon).", "HSE06 single point (6 atoms, 168 k-points, spin-polarised): 37 s on 16 vCPUs (Intel Xeon).", "Together these used 30 vCPU-minutes."]}}